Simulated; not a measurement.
{"fragment": "Co(CH3C(O)CHC(CH2)O)(acac)", "formula": "CoC10H13O4", "abbreviations": {"acac": "acetylacetonate, C5H7O2"}, "face": "Co(0001)", "about": "Part of a network of reactions for the thermal atomic layer deposition of Co on itself. The slab was cut from the crystal at rev-vdW-DF2's lattice (a = 2.478, c = 4.003 Å), and is 6.0 Å thick, with its lowest 50% of atoms held. It's a magnet in rev-vdW-DF2, with up to 1.7 μB on an atom, and the learned potentials that proposed its structures take no spin. In rev-vdW-DF2's tests of this slab with Cl, CO and an adatom, a finer k-mesh than the energies' moved an energy of adsorption by up to 0.02 eV (1.2%), a wider cell (where the site was the same) by 0.01 eV (0.7%), and more held layers by 0.02 eV (0.9%), where the percentages are of those energies' mean size. r²SCAN+rVV10 makes the clean slab a stronger magnet than rev-vdW-DF2 does (1.80 μB an atom against 1.67), and can stand apart on it: counted from CH₄ and H₂, it puts a C atom 0.67 eV higher, against at most 0.13 on the pure metals without spin.", "method": "Plane-wave PAW DFT. rev-vdW-DF2 made the structures and vibrations, from starts that learned potentials proposed, and r²SCAN+rVV10, optB88-vdW and RPBE are single points on those structures. optB88-vdW is close kin to rev-vdW-DF2, so their agreement shows little, and RPBE has no dispersion, so it binds large fragments too weakly. A star marks what is adsorbed. Each fragment is alone in its cell on a clean face, where a film that grows is crowded and rough. Energies are electronic, with no zero-point energy unless they say so. The slab is Co100, with its lowest 50 atoms held, in a cell of 1.33 nm² by 22.5 Å, with a dipole correction. Its k-mesh is 2×2 shifted for structures and 2×2 shifted for energies, which are extrapolated from a Gaussian smearing of 0.2 eV. Each energy had a search for lower electronic states. rev-vdW-DF2's also tested for a magnet, and the other methods have spin only where it found one. Free molecules and solids were relaxed in rev-vdW-DF2 too, in cells and meshes of their own, and each method has one cutoff for them and the slab. Atoms count as bonded within 1.22 times the sum of their covalent radii plus 0.1 Å, and hollows of different stacking aren't told apart. Wavenumbers are with the slab held still, so by the reduced mass the stretch of a bond to one of its atoms is too low, by up to about half where that atom is much the lighter.", "search": "The learned potential PET-MAD relaxed 112 starts, which were made by docking it at random sites. It then tried 96 changes to the lowest. Another learned potential relaxed 144 more starts. DFT relaxed 4 of the proposed structures.", "known_errors": ["Against 9 binding energies of H, O and small molecules on Ru, Rh and Ir, derived from measurements, the mean absolute error was 0.33 eV (29% of the mean size) in rev-vdW-DF2, 0.49 (43%) in r²SCAN+rVV10, 0.33 (29%) in optB88-vdW and 0.29 (25%) in RPBE. In rev-vdW-DF2, all of them were too strong. RPBE's error is mostly that of NH₃ and two alkanes, which it binds too weakly or not at all. In rev-vdW-DF2, 7 differences between them of over 0.2 eV (0.61 on average) were 25% off, and 100% had the right sign. So rev-vdW-DF2 missed our pass mark (0.2 eV and 25%, with differences under 50% off and 85% right in sign). Trends between faces are barely tested. No measured case had a halogen, a precursor or a large ligand, or was on Mo or a compound.", "In all 26 whole reactions that were checked against tabulated enthalpies (of metal halides, carbonyls and RuO₄), all four methods put the way from the gaseous precursor to the film too far uphill, by a mean 1.6 to 1.9 eV a molecule (47% to 57% of the mean size). Their spread doesn't show this error, and how it's shared among the steps is unknown.", "A random 75 early fragments were searched again, about three times as hard and from another seed. In rev-vdW-DF2 that found a state over 0.1 eV lower (3% of a mean formation energy) in 6 of them, by at most 0.8 eV. The larger ones among them had had about 50 to 65 starts on PET-MAD, where later ones have 112."], "first_starts_that_became_something_else_on_PET-MAD": {"Co(CH3C(O)CHC(CH2)O)(CH3C(O)CC(CH3)O)* + H*": 4, "Co(CH3C(O)CC(CH2)O)(acac)* + H*": 3, "CoH(CH3C(O)CHC(CH2)O)(CH3C(O)CC(CH3)O)*": 2, "Co(acac)* + CH3C(O)CHC(CH2)O*": 2, "others": 6}, "formation_energy_eV": {"reaction": "Co(solid) + 10 CH4(g) + 4 H2O(g) → Co(CH3C(O)CHC(CH2)O)(acac)* + 17.5 H2(g)", "rev-vdW-DF2": 8.98, "r²SCAN+rVV10": 10.02, "optB88-vdW": 8.65, "RPBE": 14.6, "range": "5.95 eV, 56% of their mean size (1.37 eV without RPBE)", "signs": "agree"}, "in_rev-vdW-DF2": {"bonded": "Co to 3 Co; C to 1 Co (×5); O to 1 Co (×3); C to 2 Co", "bonds_to_the_slab_Å": {"Co1–Co(s)": [2.39, 2.6, 2.7], "C2–Co(s)": [2.05], "C5–Co(s)": [2.33], "O6–Co(s)": [2.02], "C7–Co(s)": [2.14], "O14–Co(s)": [2.1], "C19–Co(s)": [2.05], "O20–Co(s)": [2.19], "C21–Co(s)": [2.19, 2.27], "C23–Co(s)": [2.17]}, "own_bonds_Å": {"C2–C5": 1.43, "Co1–O6": 1.89, "C5–O6": 1.35, "C5–C7": 1.45, "C7–C9": 1.41, "C9–C10": 1.5, "Co1–O14": 1.89, "C9–O14": 1.33, "C15–C19": 1.51, "Co1–O20": 1.88, "C19–O20": 1.36, "C19–C21": 1.46, "C21–C23": 1.46, "C23–C24": 1.51, "Co1–O28": 1.85, "C23–O28": 1.33}, "bader_charge_e": -1.23, "bader_charges_e": {"Co1": 0.96, "C2": -0.16, "C5": 0.51, "O6": -1.07, "C7": -0.12, "C9": 0.59, "C10": 0.01, "O14": -1.08, "C15": 0.03, "C19": 0.47, "O20": -1.04, "C21": -0.17, "C23": 0.56, "C24": 0.03, "O28": -1.05}, "work_function_eV": {"clean": 5.22, "with_it": 4.09}, "d_band_centre_of_the_bonded_atoms_when_clean_eV": -1.39, "moment_of_the_cell_μB": {"clean": 165.6, "with_it": 163.86}, "largest_move_of_a_slab_atom_Å": 0.18, "wavenumbers_cm-1": "58 66 88 109 116 129 163 171 173 185 193 198 226 241 249 256 258 263 274 291 306 331 339 351 372 407 437 443 454 468 537 558 564 632 657 661 682 781 803 848 865 882 907 908 958 978 986 990 994 999 1008 1098 1136 1176 1213 1251 1262 1278 1320 1339 1343 1345 1350 1398 1400 1401 1405 1420 1421 1423 1460 2899 2907 2909 2956 2958 2982 2988 3000 3009 3021 3032 3065 3077", "poses_and_their_eV_above_it_on_the_structures_mesh": [["Co to 3 Co; C to 1 Co (×5); O to 1 Co (×3); C to 2 Co", 0.0], ["Co to 3 Co; C to 1 Co (×5); O to 1 Co (×2); O to 2 Co", 0.09]], "structure_Å": "Co1 0.00 0.00 2.02; C2 2.59 3.32 2.12; H3 2.54 4.32 2.56; H4 3.45 2.73 2.46; C5 1.35 2.61 2.05; O6 1.41 1.26 1.99; C7 0.08 3.28 2.23; H8 0.12 4.30 2.60; C9 -1.16 2.62 2.35; C10 -2.33 3.31 2.98; H11 -2.22 4.40 2.97; H12 -3.28 3.04 2.49; H13 -2.40 2.97 4.03; O14 -1.35 1.31 2.18; C15 2.30 -3.30 2.89; H16 2.24 -4.39 2.77; H17 2.14 -3.04 3.95; H18 3.31 -2.96 2.61; C19 1.25 -2.60 2.05; O20 1.40 -1.24 2.07; C21 -0.07 -3.22 1.96; H22 -0.08 -4.26 2.31; C23 -1.32 -2.52 2.22; C24 -2.39 -3.23 3.02; H25 -2.18 -3.08 4.09; H26 -3.38 -2.80 2.80; H27 -2.41 -4.30 2.80; O28 -1.37 -1.20 2.34; Co(s) -0.21 -0.92 -0.18; Co(s) -1.46 1.19 0.08; Co(s) 1.12 1.18 -0.01; Co(s) 2.34 3.39 0.09; Co(s) -0.21 3.42 0.11; Co(s) 1.05 -3.12 0.08; Co(s) 2.29 -0.98 0.09; Co(s) -1.39 -3.08 0.12"}, "doubts": ["Some of these results are doubtful; see the notes after them."], "notes_on_the_results": {"doubts": ["It changes the cell's moment by -1.7 μB in rev-vdW-DF2, but by +1.0 in r²SCAN+rVV10, so their magnetic states may differ."]}, "run_times": ["a search for a fragment's poses with the learned potential PET-MAD (128 atoms): 1,747 s on 16 vCPUs (Intel Xeon).", "relaxations with a learned potential, and not DFT (128 atoms): 42 s on one shared H100.", "rev-vdW-DF2 relaxation of a slab, 5 runs (100 to 128 atoms): 225 to 1,422 s each on 16 vCPUs (AMD EPYC, Intel Xeon).", "rev-vdW-DF2 single point on a slab, with a search for lower electronic states, 3 runs (100 to 128 atoms): 259 to 348 s each on 16 vCPUs (AMD EPYC).", "r²SCAN+rVV10 single point on a slab, with a search for lower electronic states, 2 runs (100 to 128 atoms): 455 to 994 s each on 16 vCPUs (AMD EPYC).", "optB88-vdW single point on a slab, with a search for lower electronic states, 2 runs (100 to 128 atoms): 285 to 361 s each on 16 vCPUs (AMD EPYC).", "RPBE single point on a slab, with a search for lower electronic states, 2 runs (100 to 128 atoms): 281 to 331 s each on 16 vCPUs (AMD EPYC).", "rev-vdW-DF2 force constants of an adsorbate by finite differences in the DFT code, 5 runs (128 atoms): 2,144 to 7,953 s each on 16 vCPUs (AMD EPYC, Intel Xeon)."]}